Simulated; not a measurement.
{"material": "Ga(010) on TiO₂(101) (anatase structure)", "family": "metal films on oxides and halides", "design": {"metal": "Ga(010)", "substrate": "anatase(101)"}, "interface": "Ga(010) on TiO₂(101) (anatase structure)", "metal_structure": "α-gallium", "model": "A clean film on a clean face, at 0 K. It is strained to a common cell with at least six of its atoms to a layer, and never to a smaller one or a multiple of that, even where the two lattices match, so it usually meets the face at many different sites. The work of adhesion is the work to part them, or twice the metal's surface energy if that is less. The contact angle follows from it by the Young–Dupré equation.", "method": "r²SCAN+rVV10 with PAW at 450 eV, in the DFT code. The learned potential PET-MAD searched for the face's reconstruction and the film's placing, and DFT relaxed the lowest that it found, with the ceramic's lower half held and the film's outer layers rigid. There is no dipole correction. Each material's crystal and surface energy, and an insulator's band edges, were calculated once beforehand, and aren't among this design's timed runs.", "check_against_measurements": {"summary": "The work of adhesion was compared with published wetting, mostly read at second hand (Harding 1970, Ogino 1973, Li 1992, Gladkikh 2015, and others). Nearly all is of liquid drops, whose works were divided by 0.78, the median ratio of the liquids' measured tensions to the calculated surface energies. On 46 pairs, changes were 0.73 J/m² off, against 0.84 for predicting none, but changes of substrate alone were no better than predicting none, and Fe, Co and Ni on silica came out about 1 J/m² too low. So the least change is supported only for a change of metal. A single contact angle, fitted to all pairs, does better, at 0.60. Pairs that reacted in the laboratory were left out, though some are allowed here, such as Ti on MgO. The angle was not scored, and the height and the barrier are unchecked. Three pairs that were found later, on Y₂O₃ and BaTiO₃, were missed by 0.4 to 0.6 J/m², and leave those figures nearly as they are. Only 16 of the listed crystals were compared, so the rest are unchecked, as are films of Sb, Bi and compounds.", "properties": {"work of adhesion": {"bar": "missed, with an error in a change of 0.73 J/m² where at most 0.45 was allowed, and 73% of signs right where 80% were needed", "least_change_taken_as_resolved": "0.8 J/m²"}}, "failed": {"a work of adhesion's change between two substrates": "an error in a change of 0.68 J/m², against a bar of 0.45 and 0.60 for predicting no change"}}, "warnings": ["To fit the cell, the film is strained by over 7% in one direction, far more than a thick film would hold. The work to part is that strained film's, while the metal's surface energy, which sets the contact angle and caps the work of adhesion, is the unstrained one.", "A barrier below about 1 eV may be no barrier at all, since r²SCAN's Fermi level stops near its own conduction edge, which lies up to 0.8 eV below HSE06's.", "There is no Hubbard U, and no spin unless the metal is a magnet, so electrons that pass to the oxide's cations are poorly described."], "caution": "Some of these results are doubtful; see the notes after them.", "work_of_adhesion_J_per_m2": 0.69, "work_to_part_J_per_m2": 0.69, "work_to_part_before_sides_relax_J_per_m2": 1.31, "work_to_part_by_PET_MAD_J_per_m2": 0.52, "given_back_as_sides_relax_J_per_m2": {"film": 0.21, "ceramic": 0.42}, "contact_angle_degrees": 119, "metal_surface_energy_J_per_m2": 1.32, "ceramic_surface_energy_mean_of_both_faces_J_per_m2": 0.91, "first_layer_above_highest_ceramic_atom_angstrom": 1.96, "first_layer_to_nearest_ceramic_atom": {"Ga–O": {"least_angstrom": 1.9, "mean_angstrom": 2.62, "film_atoms": 14, "film_atoms_near_the_least": 7, "near_means_within_angstrom": 0.35}, "Ga–Ti": {"least_angstrom": 2.85, "mean_angstrom": 3.32, "film_atoms": 14, "film_atoms_near_the_least": 5, "near_means_within_angstrom": 0.35}}, "in_the_top_angstrom_of_a_cell_of_the_bare_face": "2 O and 1 Ti", "area_angstrom2": 135.4, "film_principal_strains": [0.0718, -0.0989], "angle_as_laid_between_film_shortest_in_plane_bond_and_face_shortest_repeat_degrees": 2.3, "k_mesh": [3, 2, 1], "electron_barrier_with_HSE06_edges_eV": 0.13, "ceramic_HSE06_gap_on_its_mesh_eV": 3.67, "barrier_range_over_the_middle_atoms_eV": 0.3, "barrier_definition": "The bulk's HSE06 conduction edge, lined up on the electrostatic potential at the slab's middle atoms, less the slab's r²SCAN+rVV10 Fermi level. The range is the span of those atoms' line-ups. That span is between single sites of a thin, relaxed slab, and isn't the mean's error. In 173 test designs the innermost atoms alone moved the mean by at most about 0.25 eV.", "bulk_HSE06_and_r2SCAN_edges_seconds_on_16_CPUs": 140, "crystals": ["Ga is indexed in Cmce, with a = 4.461 Å, b = 7.564 Å, c = 4.491 Å, as DFT relaxed it."], "structure_relaxed_by_PET_MAD": {"cell_angstrom": [[-8.071, -7.086, 0.0], [7.006, -10.629, 0.0], [0.0, 0.0, 31.637]], "elements": ["O", "O", "O", "O", "O", "O", "O", "Ti", "Ti", "Ti", "Ti", "Ti", "Ti", "Ti", "O", "O", "O", "O", "O", "O", "O", "O", "O", "O", "O", "O", "O", "O", "Ti", "Ti", "Ti", "Ti", "Ti", "Ti", "Ti", "O", "O", "O", "O", "O", "O", "O", "O", "O", "O", "O", "O", "O", "O", "Ti", "Ti", "Ti", "Ti", "Ti", "Ti", "Ti", "O", "O", "O", "O", "O", "O", "O", "O", "O", "O", "O", "O", "O", "O", "Ti", "Ti", "Ti", "Ti", "Ti", "Ti", "Ti", "O", "O", "O", "O", "O", "O", "O", "O", "O", "O", "O", "O", "O", "O", "Ti", "Ti", "Ti", "Ti", "Ti", "Ti", "Ti", "O", "O", "O", "O", "O", "O", "O", "O", "O", "O", "O", "O", "O", "O", "Ti", "Ti", "Ti", "Ti", "Ti", "Ti", "Ti", "O", "O", "O", "O", "O", "O", "O", "Ga", "Ga", "Ga", "Ga", "Ga", "Ga", "Ga", "Ga", "Ga", "Ga", "Ga", "Ga", "Ga", "Ga", "Ga", "Ga", "Ga", "Ga", "Ga", "Ga", "Ga", "Ga", "Ga", "Ga", "Ga", "Ga", "Ga", "Ga", "Ga", "Ga", "Ga", "Ga", "Ga", "Ga", "Ga", "Ga", "Ga", "Ga", "Ga", "Ga", "Ga", "Ga", "Ga", "Ga", "Ga", "Ga", "Ga", "Ga", "Ga", "Ga", "Ga", "Ga", "Ga", "Ga", "Ga", "Ga", "Ga", "Ga", "Ga", "Ga", "Ga", "Ga", "Ga", "Ga", "Ga", "Ga", "Ga", "Ga", "Ga", "Ga", "Ga", "Ga", "Ga", "Ga", "Ga", "Ga", "Ga", "Ga", "Ga", "Ga", "Ga", "Ga", "Ga", "Ga"], "positions_angstrom": [[0.244, -12.161, 5.5], [1.549, -8.618, 5.5], [-3.912, -8.618, 5.5], [2.854, -5.076, 5.5], [-2.607, -5.076, 5.5], [-1.302, -1.533, 5.5], [-1.062, -15.704, 5.5], [-1.266, -11.604, 6.312], [0.039, -8.061, 6.312], [-5.422, -8.061, 6.312], [1.344, -4.518, 6.312], [-4.117, -4.518, 6.312], [4.194, -11.604, 6.312], [-2.572, -15.147, 6.312], [-2.409, -13.196, 6.119], [-1.104, -9.653, 6.119], [1.507, -2.567, 6.119], [0.202, -6.11, 6.119], [-5.259, -6.11, 6.119], [3.052, -13.196, 6.119], [4.357, -9.653, 6.119], [-3.107, -10.926, 6.902], [-1.802, -7.383, 6.902], [-7.262, -7.383, 6.902], [-0.496, -3.84, 6.902], [1.049, -14.469, 6.902], [2.354, -10.926, 6.902], [3.659, -7.383, 6.902], [-4.106, -12.57, 6.95], [-2.801, -9.027, 6.95], [-0.19, -1.941, 6.95], [-1.495, -5.484, 6.95], [0.05, -16.112, 6.95], [1.355, -12.57, 6.95], [2.66, -9.027, 6.95], [-0.423, -11.915, 7.853], [0.882, -8.372, 7.853], [-4.579, -8.372, 7.853], [2.187, -4.829, 7.853], [-3.273, -4.829, 7.853], [5.038, -11.915, 7.853], [-1.728, -15.458, 7.853], [-3.776, -12.692, 8.957], [-2.471, -9.149, 8.957], [0.14, -2.063, 8.957], [-1.166, -5.606, 8.957], [0.379, -16.235, 8.957], [1.684, -12.692, 8.957], [2.99, -9.149, 8.957], [-0.0, -12.071, 9.723], [1.305, -8.528, 9.723], [-4.156, -8.528, 9.723], [2.61, -4.986, 9.723], [-2.85, -4.986, 9.723], [-1.545, -1.443, 9.723], [-1.305, -15.614, 9.723], [-1.001, -13.714, 9.87], [0.304, -10.172, 9.87], [-5.157, -10.172, 9.87], [1.61, -6.629, 9.87], [-3.851, -6.629, 9.87], [-2.546, -3.086, 9.87], [5.765, -10.172, 9.87], [-1.756, -11.429, 10.409], [-0.444, -7.882, 10.438], [-5.909, -7.883, 10.423], [0.866, -4.344, 10.44], [-4.603, -4.334, 10.42], [3.712, -11.428, 10.437], [5.019, -7.886, 10.426], [-2.77, -13.058, 10.47], [-1.465, -9.518, 10.501], [1.138, -2.435, 10.502], [-0.179, -5.971, 10.508], [-5.611, -5.981, 10.457], [2.687, -13.058, 10.504], [3.985, -9.516, 10.496], [-4.445, -12.458, 11.353], [-3.14, -8.888, 11.329], [-0.532, -1.842, 11.357], [-1.827, -5.334, 11.351], [-0.286, -16.014, 11.332], [1.018, -12.456, 11.338], [2.325, -8.916, 11.35], [-2.358, -13.213, 12.435], [-1.077, -9.712, 12.467], [1.567, -2.576, 12.479], [0.231, -6.136, 12.496], [-5.175, -6.107, 12.419], [3.103, -13.217, 12.521], [4.409, -9.68, 12.475], [-4.113, -12.583, 13.255], [-2.773, -9.012, 13.239], [-0.158, -1.973, 13.275], [-1.481, -5.485, 13.31], [0.04, -16.138, 13.22], [1.37, -12.604, 13.259], [2.675, -9.069, 13.282], [-3.749, -10.689, 13.369], [-2.494, -7.093, 13.326], [-7.918, -7.166, 13.386], [-1.194, -3.591, 13.434], [0.381, -14.246, 13.356], [1.675, -10.699, 13.39], [2.993, -7.158, 13.385], [-0.356, -11.983, 14.07], [0.98, -8.436, 14.104], [-4.474, -8.378, 14.089], [2.289, -4.883, 14.082], [-3.185, -4.873, 14.23], [5.13, -11.941, 14.095], [-1.628, -15.497, 14.046], [-1.438, -13.566, 13.914], [-0.108, -10.039, 14.021], [-5.522, -10.022, 13.998], [1.201, -6.508, 14.0], [-4.291, -6.452, 13.921], [-2.981, -2.926, 14.091], [5.345, -10.042, 13.991], [-2.966, -13.065, 14.894], [-1.704, -9.258, 14.812], [0.941, -2.424, 14.895], [-0.414, -5.9, 14.903], [-5.861, -5.922, 14.813], [2.359, -12.999, 14.912], [3.766, -9.455, 14.892], [-6.647, -20.503, 16.559], [-1.711, -16.92, 16.867], [-5.629, -23.184, 18.228], [-0.629, -20.764, 16.637], [5.09, -19.854, 16.727], [1.024, -24.759, 16.75], [3.498, -23.814, 16.777], [0.518, -15.696, 16.443], [-3.106, -20.316, 16.914], [3.009, -18.49, 17.517], [-1.354, -23.377, 16.824], [2.749, -21.052, 16.648], [-0.812, -28.404, 16.83], [-4.187, -16.028, 16.798], [-3.613, -18.24, 18.491], [-0.201, -16.518, 18.965], [-3.076, -22.358, 18.602], [1.364, -20.02, 18.671], [-0.86, -26.001, 18.133], [1.242, -24.615, 19.295], [6.891, -23.196, 18.552], [-5.084, -20.531, 18.529], [-0.994, -18.968, 18.45], [-3.028, -24.892, 18.984], [0.973, -22.436, 17.976], [4.641, -21.952, 18.356], [1.027, -27.806, 18.475], [-1.796, -14.503, 18.369], [-5.602, -20.931, 20.93], [-1.142, -19.412, 20.93], [3.318, -17.894, 20.93], [-0.294, -23.461, 20.93], [4.166, -21.943, 20.93], [0.555, -27.51, 20.93], [-1.991, -15.363, 20.93], [-7.498, -19.407, 20.93], [-3.038, -17.889, 20.93], [1.422, -16.371, 20.93], [-2.189, -21.938, 20.93], [2.271, -20.42, 20.93], [-1.341, -25.987, 20.93], [3.119, -24.468, 20.93], [-3.372, -20.172, 22.355], [1.088, -18.653, 22.355], [-2.523, -24.221, 22.355], [1.936, -22.702, 22.355], [-1.675, -28.27, 22.355], [2.785, -26.751, 22.355], [0.239, -14.604, 22.355], [-5.268, -18.648, 22.355], [-0.808, -17.13, 22.355], [-4.419, -22.697, 22.355], [0.041, -21.179, 22.355], [4.501, -19.66, 22.355], [0.889, -25.228, 22.355], [5.349, -23.709, 22.355], [-6.026, -18.906, 24.712], [-1.566, -17.388, 24.712], [-5.178, -22.955, 24.712], [-0.718, -21.437, 24.712], [3.742, -19.918, 24.712], [0.131, -25.486, 24.712], [4.591, -23.968, 24.712], [0.998, -14.346, 24.712], [-2.614, -19.913, 24.712], [1.846, -18.395, 24.712], [-1.765, -23.962, 24.712], [2.695, -22.444, 24.712], [-0.916, -28.011, 24.712], [-3.462, -15.864, 24.712], [-3.796, -18.147, 26.137], [0.664, -16.629, 26.137], [-2.948, -22.196, 26.137], [1.512, -20.678, 26.137], [-2.099, -26.245, 26.137], [2.361, -24.727, 26.137], [6.821, -23.208, 26.137], [-4.844, -20.673, 26.137], [-0.384, -19.154, 26.137], [-3.995, -24.722, 26.137], [0.465, -23.203, 26.137], [4.925, -21.685, 26.137], [1.314, -27.252, 26.137], [-1.232, -15.105, 26.137]]}, "structure_relaxed_by_DFT": {"cell_angstrom": [[-8.071, -7.086, 0.0], [7.006, -10.629, 0.0], [0.0, 0.0, 31.637]], "elements": ["O", "O", "O", "O", "O", "O", "O", "Ti", "Ti", "Ti", "Ti", "Ti", "Ti", "Ti", "O", "O", "O", "O", "O", "O", "O", "O", "O", "O", "O", "O", "O", "O", "Ti", "Ti", "Ti", "Ti", "Ti", "Ti", "Ti", "O", "O", "O", "O", "O", "O", "O", "O", "O", "O", "O", "O", "O", "O", "Ti", "Ti", "Ti", "Ti", "Ti", "Ti", "Ti", "O", "O", "O", "O", "O", "O", "O", "O", "O", "O", "O", "O", "O", "O", "Ti", "Ti", "Ti", "Ti", "Ti", "Ti", "Ti", "O", "O", "O", "O", "O", "O", "O", "O", "O", "O", "O", "O", "O", "O", "Ti", "Ti", "Ti", "Ti", "Ti", "Ti", "Ti", "O", "O", "O", "O", "O", "O", "O", "O", "O", "O", "O", "O", "O", "O", "Ti", "Ti", "Ti", "Ti", "Ti", "Ti", "Ti", "O", "O", "O", "O", "O", "O", "O", "Ga", "Ga", "Ga", "Ga", "Ga", "Ga", "Ga", "Ga", "Ga", "Ga", "Ga", "Ga", "Ga", "Ga", "Ga", "Ga", "Ga", "Ga", "Ga", "Ga", "Ga", "Ga", "Ga", "Ga", "Ga", "Ga", "Ga", "Ga", "Ga", "Ga", "Ga", "Ga", "Ga", "Ga", "Ga", "Ga", "Ga", "Ga", "Ga", "Ga", "Ga", "Ga", "Ga", "Ga", "Ga", "Ga", "Ga", "Ga", "Ga", "Ga", "Ga", "Ga", "Ga", "Ga", "Ga", "Ga", "Ga", "Ga", "Ga", "Ga", "Ga", "Ga", "Ga", "Ga", "Ga", "Ga", "Ga", "Ga", "Ga", "Ga", "Ga", "Ga", "Ga", "Ga", "Ga", "Ga", "Ga", "Ga", "Ga", "Ga", "Ga", "Ga", "Ga", "Ga"], "positions_angstrom": [[0.244, -12.161, 5.5], [1.549, -8.618, 5.5], [-3.912, -8.618, 5.5], [2.854, -5.076, 5.5], [-2.607, -5.076, 5.5], [-1.302, -1.533, 5.5], [-1.062, -15.704, 5.5], [-1.266, -11.604, 6.312], [0.039, -8.061, 6.312], [-5.422, -8.061, 6.312], [1.344, -4.518, 6.312], [-4.117, -4.518, 6.312], [4.194, -11.604, 6.312], [-2.572, -15.147, 6.312], [-2.409, -13.196, 6.119], [-1.104, -9.653, 6.119], [1.507, -2.567, 6.119], [0.202, -6.11, 6.119], [-5.259, -6.11, 6.119], [3.052, -13.196, 6.119], [4.357, -9.653, 6.119], [-3.107, -10.926, 6.902], [-1.802, -7.383, 6.902], [-7.262, -7.383, 6.902], [-0.496, -3.84, 6.902], [1.049, -14.469, 6.902], [2.354, -10.926, 6.902], [3.659, -7.383, 6.902], [-4.106, -12.57, 6.95], [-2.801, -9.027, 6.95], [-0.19, -1.941, 6.95], [-1.495, -5.484, 6.95], [0.05, -16.112, 6.95], [1.355, -12.57, 6.95], [2.66, -9.027, 6.95], [-0.423, -11.915, 7.853], [0.882, -8.372, 7.853], [-4.579, -8.372, 7.853], [2.187, -4.829, 7.853], [-3.273, -4.829, 7.853], [5.038, -11.915, 7.853], [-1.728, -15.458, 7.853], [-3.776, -12.692, 8.957], [-2.471, -9.149, 8.957], [0.14, -2.063, 8.957], [-1.166, -5.606, 8.957], [0.379, -16.235, 8.957], [1.684, -12.692, 8.957], [2.99, -9.149, 8.957], [0.0, -12.071, 9.723], [1.305, -8.528, 9.723], [-4.156, -8.528, 9.723], [2.61, -4.986, 9.723], [-2.85, -4.986, 9.723], [-1.545, -1.443, 9.723], [-1.305, -15.614, 9.723], [-1.001, -13.714, 9.87], [0.304, -10.172, 9.87], [-5.157, -10.172, 9.87], [1.61, -6.629, 9.87], [-3.851, -6.629, 9.87], [-2.546, -3.086, 9.87], [5.765, -10.172, 9.87], [-1.758, -11.428, 10.412], [-0.445, -7.882, 10.443], [-5.913, -7.882, 10.422], [0.865, -4.345, 10.44], [-4.604, -4.336, 10.42], [3.708, -11.426, 10.43], [5.017, -7.884, 10.42], [-2.762, -13.063, 10.48], [-1.458, -9.523, 10.521], [1.149, -2.437, 10.52], [-0.166, -5.976, 10.524], [-5.603, -5.983, 10.465], [2.698, -13.062, 10.52], [3.998, -9.522, 10.506], [-4.446, -12.457, 11.352], [-3.15, -8.881, 11.327], [-0.54, -1.836, 11.352], [-1.837, -5.331, 11.352], [-0.289, -16.008, 11.329], [1.008, -12.454, 11.334], [2.317, -8.914, 11.345], [-2.36, -13.214, 12.438], [-1.095, -9.713, 12.469], [1.556, -2.576, 12.476], [0.221, -6.127, 12.494], [-5.182, -6.111, 12.417], [3.096, -13.198, 12.506], [4.409, -9.664, 12.458], [-4.116, -12.585, 13.237], [-2.774, -9.008, 13.228], [-0.154, -1.967, 13.248], [-1.477, -5.483, 13.278], [0.04, -16.131, 13.2], [1.37, -12.599, 13.23], [2.669, -9.06, 13.251], [-3.764, -10.683, 13.382], [-2.501, -7.096, 13.342], [-7.924, -7.16, 13.387], [-1.205, -3.586, 13.438], [0.374, -14.245, 13.36], [1.662, -10.697, 13.399], [2.984, -7.155, 13.395], [-0.364, -11.985, 14.057], [0.964, -8.429, 14.072], [-4.484, -8.379, 14.09], [2.286, -4.885, 14.071], [-3.194, -4.87, 14.202], [5.122, -11.934, 14.072], [-1.63, -15.497, 14.033], [-1.433, -13.568, 13.919], [-0.096, -10.046, 14.028], [-5.508, -10.021, 14.009], [1.207, -6.507, 14.011], [-4.29, -6.454, 13.917], [-2.968, -2.933, 14.082], [5.35, -10.048, 13.978], [-2.977, -13.06, 14.874], [-1.724, -9.277, 14.809], [0.921, -2.425, 14.875], [-0.418, -5.886, 14.889], [-5.859, -5.933, 14.804], [2.348, -13.013, 14.885], [3.747, -9.461, 14.842], [-6.697, -20.551, 16.469], [-1.731, -16.938, 16.832], [-5.692, -23.245, 18.285], [-0.629, -20.741, 16.615], [4.994, -19.881, 16.693], [1.012, -24.818, 16.709], [3.435, -23.782, 16.736], [0.497, -15.737, 16.425], [-3.168, -20.346, 16.832], [2.916, -18.594, 17.622], [-1.397, -23.364, 16.8], [2.66, -21.126, 16.628], [-0.801, -28.367, 16.786], [-4.13, -16.058, 16.722], [-3.723, -18.307, 18.49], [-0.317, -16.425, 18.99], [-3.105, -22.316, 18.568], [1.226, -20.103, 18.672], [-1.029, -25.951, 18.003], [1.241, -24.814, 19.3], [7.014, -23.168, 18.503], [-5.159, -20.595, 18.48], [-1.078, -18.921, 18.417], [-3.069, -24.83, 18.963], [0.869, -22.524, 18.073], [4.683, -21.983, 18.348], [1.034, -27.551, 18.425], [-1.85, -14.383, 18.352], [-5.593, -20.914, 20.9], [-1.133, -19.396, 20.9], [3.327, -17.877, 20.9], [-0.284, -23.444, 20.9], [4.176, -21.926, 20.9], [0.564, -27.494, 20.9], [-1.982, -15.346, 20.9], [-7.489, -19.39, 20.9], [-3.029, -17.872, 20.9], [1.431, -16.354, 20.9], [-2.18, -21.921, 20.9], [2.28, -20.403, 20.9], [-1.332, -25.97, 20.9], [3.128, -24.452, 20.9], [-3.363, -20.155, 22.325], [1.097, -18.636, 22.325], [-2.514, -24.204, 22.325], [1.946, -22.685, 22.325], [-1.666, -28.253, 22.325], [2.794, -26.734, 22.325], [0.248, -14.587, 22.325], [-5.259, -18.631, 22.325], [-0.799, -17.113, 22.325], [-4.41, -22.68, 22.325], [0.05, -21.162, 22.325], [4.51, -19.644, 22.325], [0.898, -25.211, 22.325], [5.358, -23.692, 22.325], [-6.017, -18.889, 24.682], [-1.557, -17.371, 24.682], [-5.169, -22.938, 24.682], [-0.709, -21.42, 24.682], [3.751, -19.902, 24.682], [0.14, -25.469, 24.682], [4.6, -23.951, 24.682], [1.007, -14.329, 24.682], [-2.605, -19.896, 24.682], [1.855, -18.378, 24.682], [-1.756, -23.946, 24.682], [2.704, -22.427, 24.682], [-0.907, -27.994, 24.682], [-3.453, -15.848, 24.682], [-3.787, -18.13, 26.106], [0.673, -16.612, 26.106], [-2.939, -22.179, 26.106], [1.521, -20.661, 26.106], [-2.09, -26.228, 26.106], [2.37, -24.71, 26.106], [6.83, -23.191, 26.106], [-4.835, -20.656, 26.106], [-0.375, -19.137, 26.106], [-3.986, -24.705, 26.106], [0.474, -23.186, 26.106], [4.934, -21.668, 26.106], [1.323, -27.235, 26.106], [-1.223, -15.088, 26.106]]}, "notes_on_the_results": {"warnings": ["The first layer's atoms have moved sideways against one another by 1.1 Å in rms, so that layer has turned or rearranged under the rest of the film, and the results are for that structure. In PET-MAD this placing takes 0.52 J/m² to part, against a median of 0.50 for all 16.", "Ga(010) is a costly face of α-Ga (1.32 J/m², against 0.75 for (100) by the same method), so it overstates how strongly gallium can hold."]}, "run_times": ["search of a film's placings with PET-MAD (210 atoms): 569 s on 16 vCPUs (AMD EPYC).", "r²SCAN+rVV10 relaxation of a slab, 5 runs (84 to 210 atoms): 59 to 1,361 s each on 16 vCPUs (AMD EPYC, Intel Xeon).", "r²SCAN+rVV10 levels of a slab (210 atoms): 216 s on 16 vCPUs (AMD EPYC)."]}